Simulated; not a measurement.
{"title": "Diffusion of La through β-W, by vacancies", "series": ["Guests in β-W, on the host's site", "La in elemental metals, on the host's site"], "method": "Plane-wave PAW DFT in our DFT code, in a neutral periodic cell of the ideal crystal, of fixed size, at 0 K, with no zero-point energy or spin–orbit coupling. The learned potentials PET-MAD-S 1.6 and PET-OMat-S 1.0 proposed starting structures, and give none of the values. r²SCAN relaxed them with quicker settings: a 2×2×2 k-mesh, a smearing of 0.2 eV, coarser grids, larger cores for a host's late metals, and plane waves that fade out around 390 eV. r²SCAN's energies are single points at those structures, on a 5×5×5 mesh (interpolated from a coarser one) with that cutoff at 390 eV and a search for lower electronic and magnetic states, and are extrapolated from a smearing of 0.1 eV to none. PBEsol, RPBE and optB86b-vdW gave single points on the coarse mesh, with spin only where r²SCAN has moments and with those structures stretched to each one's own lattice, and take r²SCAN's correction for the mesh.", "search": "As the barrier was high, each potential led a search of its own. In the one that is kept, the potential found 15 forms and tried 69 paths between them. Over both, r²SCAN made 40 relaxations, screened the saddles that could matter by single points, and made 12 climbing-image elastic bands, from bent starts. No saddle's vibrations were calculated. The search allows one vacancy, within 5.1 Å of the guest, and at most one host atom on a wrong site, so it leaves out clusters of vacancies. This is diffusion through the perfect lattice, while in a real film grain boundaries are often much faster.", "definitions": "The migration barrier is the highest saddle of the lowest path found on which the guest can travel without end, over the defect's lowest form. The pair has to travel as a whole, so the vacancy must also get round the guest, or leave it and come back. A binding energy is positive where the two attract. The activation energies are the highest saddle over the lone guest on its site, with and without the cost of making the vacancy, and hold at low temperature while few guests are paired. But where a vacancy costs less than the binding energy, most guests on these sites are paired in equilibrium, so the one with equilibrium vacancies counts from the pair, and equals the migration barrier. Clusters aren't allowed for. A guest that prefers another sort of site has to pay that difference too. A removed host atom joins the host. A relaxation volume is by how much the defect would swell a free crystal, and directions are on the conventional cell's three axes.", "known_errors": "Against measurements, the main method's activation energies were 7% off on average (0.23 eV, and at worst 32% too low, for Pt in Pt) for self-diffusion in 9 metals, and 6% off on average (0.22 eV, and at worst 17% too high, for Al in Zr) for 14 solutes in Ni, W, Ti and Zr. Differences between guests in one host were off by 0.28 eV, which is 74% of their mean size, and 10 of the 11 over 0.3 eV had the right sign. That misses our mark for the differences. The barrier wasn't checked apart from the other terms. In tests, a final mesh 1.6 times as dense moved 9 barriers by 0.01 eV on average (0.4% of their size, and 0.03 eV at most), and 21 vacancies' formation energies by 0.03 eV on average (1.4% of their size, and 0.13 eV at most). Cells of twice the size moved 14 barriers by 0.09 eV on average (3.0% of their size, and 0.39 eV at most), and 12 vacancies' formation energies by 0.07 eV on average (2.3% of their size, and 0.29 eV at most). VASP in our DFT code's place moved 7 barriers by 0.01 eV on average (0.3% of their size, and 0.02 eV at most), and 4 vacancies' formation energies by 0.01 eV on average (0.3% of their size, and 0.02 eV at most). The search can miss a lower path or form. Of 53 routes that a test searched again, twice as hard and with other potentials, 4 ended with a saddle or a resting form over 0.1 eV lower, and 2 with one that much higher, by up to 23% of the barrier. Binding energies are less sure in proportion. The denser mesh moved 7 of them by 0.03 eV on average (9% of their size, and 0.06 eV at most), and the larger cells moved 10 by 0.04 eV (10%, and 0.14 eV at most).", "doubts": ["Some of these results are doubtful; see the notes after them."], "host": {"name": "β-W", "structure": "A15 (the β phase)", "space_group": "Pm-3n (223)", "r²SCAN lattice constants, Å": [5.054, 5.054, 5.054], "r²SCAN bulk modulus, GPa": 314, "supercell": "128 sites, at least 14.29 Å from their images"}, "values": {"migration barrier, eV": {"r²SCAN": 5.57, "PBEsol": 5.28, "RPBE": 5.18, "optB86b-vdW": 5.22}, "vacancy's formation energy, eV": {"r²SCAN": 3.76, "PBEsol": 3.75, "RPBE": 3.47, "optB86b-vdW": 3.61}, "activation energy with equilibrium vacancies, eV": {"r²SCAN": 5.57, "PBEsol": 5.28, "RPBE": 5.18, "optB86b-vdW": 5.22}, "binding energy of the lowest pair, eV": {"r²SCAN": 4.01, "PBEsol": 3.8, "RPBE": 3.72, "optB86b-vdW": 3.78}, "activation energy at a fixed concentration of vacancies, eV": {"r²SCAN": 1.56, "PBEsol": 1.48, "RPBE": 1.46, "optB86b-vdW": 1.43}, "the path's highest hop that moves the guest": {"in which": "an atom of W moves 2.71 Å and the guest moves 1.76 Å", "its top over the lowest pair, eV": {"r²SCAN": 5.57, "PBEsol": 5.28, "RPBE": 5.18, "optB86b-vdW": 5.22}}, "directions": "That barrier is for travel along [0 1 0] or any equivalent. A vacancy that goes further than 5.1 Å from the guest wasn't tried, and might open more directions at that barrier.", "migration barrier in all three dimensions (an upper bound), eV": {"r²SCAN": 6.09, "PBEsol": 5.77, "RPBE": 5.73, "optB86b-vdW": 5.73}, "agreement": "r²SCAN, PBEsol, RPBE and optB86b-vdW put the migration barrier from 5.18 to 5.57 eV, a spread of 7% of r²SCAN's value."}, "rates": {"about": "Each is log₁₀ of a rate in s⁻¹, as ν exp(−E/kT) with that functional's energy. ν is 2.8 THz, the frequency in a sine-shaped well of the limiting hop's r²SCAN height, length and mass. That leaves out the entropy and the number of equivalent hops, which can add two or more decades, and an error of 0.1 eV is 0.75 decades at 400 °C.", "one pair's passages over the highest saddle": {"100 °C": {"r²SCAN": -62.8, "PBEsol": -58.8, "RPBE": -57.5, "optB86b-vdW": -58.0}, "400 °C": {"r²SCAN": -29.3, "PBEsol": -27.1, "RPBE": -26.3, "optB86b-vdW": -26.6}, "800 °C": {"r²SCAN": -13.7, "PBEsol": -12.3, "RPBE": -11.9, "optB86b-vdW": -12.0}}, "one guest atom's, with equilibrium vacancies": {"100 °C": {"r²SCAN": -62.8, "PBEsol": -58.8, "RPBE": -57.5, "optB86b-vdW": -58.0}, "400 °C": {"r²SCAN": -29.3, "PBEsol": -27.1, "RPBE": -26.3, "optB86b-vdW": -26.6}, "800 °C": {"r²SCAN": -13.7, "PBEsol": -12.3, "RPBE": -11.9, "optB86b-vdW": -12.0}}}, "the lowest form, in r²SCAN": {"form": "The guest lies off the sites, 1.26 Å from the nearest. Empty sites: W (1.3 Å from the guest), W (1.3 Å from the guest).", "guest's nearest atoms' distances, Å": {"W": [2.71, 2.71, 2.98, 2.98, 2.99, 2.99]}, "guest's Bader charge, e": 1.0, "guest's Bader volume, Å³": 19.1, "guest's moment, μB": 0.0, "relaxation volume, Å³": 1.6, "atoms around the guest (x y z from it, Å)": "W 0.00 0.00 2.71; W 0.00 0.00 -2.71; W 0.00 2.68 -1.31; W 0.00 -2.68 -1.31; W 0.00 -2.68 1.31; W 0.00 2.68 1.31; W 2.49 -2.52 0.00; W 2.49 2.52 0.00"}, "the highest saddle, in r²SCAN": {"on a hop in which": "an atom of W moves 2.71 Å and the guest moves 1.76 Å", "guest's nearest atoms' distances, Å": {"W": [2.56, 2.72, 2.96, 2.97, 3.04, 3.04, 3.06, 3.06, 3.13, 3.23, 3.23]}, "guest's Bader charge, e": 0.71, "guest's Bader volume, Å³": 18.0, "guest's moment, μB": 0.0, "relaxation volume, Å³": 4.7, "atoms around the guest (x y z from it, Å)": "W 2.54 0.30 -0.04; W -2.70 0.27 0.00; W -1.41 0.27 2.58; W -1.43 0.27 -2.58; W -1.40 -2.37 1.27; W 1.14 2.82 -0.01; W 1.14 -0.98 2.67; W -1.51 -2.33 -1.30; W 1.14 -1.04 -2.73; W 1.13 1.53 -2.61; W 1.14 1.56 2.60; W 1.20 -2.96 -1.03; W -1.39 2.82 -1.27; W -1.39 2.82 1.27"}, "path": {"about": "Energies here are r²SCAN's with the quicker settings, over form A, which is the lowest with the final ones. These hops can be repeated without end, and each round advances the guest by 2.53 Å along [0 1 0] on average.", "forms": {"A": {"energy, eV": 0.0, "form": "The guest lies off the sites, 1.26 Å from the nearest. Empty sites: W (1.3 Å from the guest), W (1.3 Å from the guest)."}, "B": {"energy, eV": 2.58, "form": "The guest lies off the sites, 1.01 Å from the nearest. Empty sites: W (1.0 Å from the guest), W (1.8 Å from the guest)."}, "C": {"energy, eV": 3.92, "form": "The guest is on a site of W, 0.05 Å from its centre. Empty site: W (4.7 Å from the guest)."}, "D": {"energy, eV": 3.43, "form": "The guest is on a site of W, 0.45 Å from its centre. Empty site: W (2.6 Å from the guest)."}}, "hops": [{"from": "A", "to": "B", "in which": "an atom of W moves 3.23 Å and the guest moves 1.67 Å", "top, eV": 5.47}, {"from": "B", "to": "C", "in which": "an atom of W moves 2.71 Å and the guest moves 1.76 Å", "top, eV": 5.57}, {"from": "C", "to": "D", "in which": "an atom of W moves 2.16 Å", "top, eV": 5.49}, {"from": "D", "to": "D", "in which": "the guest moves 2.19 Å", "top, eV": 4.02}, {"from": "D", "to": "C", "in which": "an atom of W moves 2.16 Å", "top, eV": 5.49}, {"from": "C", "to": "B", "in which": "an atom of W moves 2.71 Å and the guest moves 1.76 Å", "top, eV": 5.57}, {"from": "B", "to": "A", "in which": "an atom of W moves 3.23 Å and the guest moves 1.67 Å", "top, eV": 5.47}]}, "notes_on_the_results": {"doubts": ["In r²SCAN the guest binds a vacancy by more than one costs, so in equilibrium most guests would be paired, and its activation energy with equilibrium vacancies counts from the pair. Clusters with more vacancies weren't tried."]}, "run_times": ["r²SCAN relaxation of the perfect supercell, in our DFT code (128 atoms): 149 s on 16 vCPUs (AMD EPYC).", "r²SCAN single points at the full cutoff, on the fine mesh with a search for lower electronic states, and on the coarse mesh, in our DFT code, 2 runs (127 to 128 atoms): 1,585 to 1,845 s each on 16 vCPUs (AMD EPYC).", "single points in PBEsol, RPBE, optB86b-vdW, in our DFT code, 2 runs (127 to 128 atoms): 244 to 515 s each on 8 vCPUs (AMD EPYC, Intel Xeon).", "relaxations of a reference crystal or molecule in each functional, in our DFT code, 6 runs (1 to 8 atoms): 4 to 27 s each on 8 vCPUs (AMD EPYC, Intel Xeon).", "a search for forms and paths with the learned potential PET-OMat-S 1.0, which only proposes structures (127 atoms): 688 s on 8 vCPUs (AMD EPYC).", "a stretch of the search for the lowest path, which is many r²SCAN relaxations and elastic bands, in our DFT code, 2 runs (127 atoms): 236 to 312 s each on one H100.", "a search for forms and paths with the learned potential PET-MAD-S 1.6, which only proposes structures (127 atoms): 2,149 s on 8 vCPUs (AMD EPYC).", "r²SCAN single points at the full cutoff, on the fine mesh with a search for lower electronic states, and on the coarse mesh, in our DFT code, 5 runs (127 to 128 atoms): 41 to 51 s each on one H100.", "single points in PBEsol, RPBE, optB86b-vdW, in our DFT code, 2 runs (127 to 128 atoms): 16 to 29 s each on one H100.", "a search for single sites' forms with the learned potential PET-OMat-S 1.0, which only proposes structures, 2 runs (127 to 128 atoms): 71 to 519 s each on 4 vCPUs (AMD EPYC, Intel Xeon).", "r²SCAN relaxations of one site, in our DFT code, 2 runs (127 to 128 atoms): 479 to 580 s each on 8 vCPUs (AMD EPYC 9755, Intel Xeon)."]}